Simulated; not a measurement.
{"formula": "Ba2CrNpS6", "space_group": "C2/m", "property": "effective masses", "method": {"name": "r²SCAN without spin–orbit coupling or phonons, as the bare bands' conductivity masses, averaged over each edge's carriers at 300 K", "program": "The DFT code and BoltzTraP2 26.3.1", "known_error": "We have no test on magnets or on f bands, whose masses depend strongly on the functional."}, "notes": ["A carrier's mass is the harmonic mean over directions.", "The distance to the next band is the least at one k-point, among the states within 0.1 eV of the edge.", "The moments are held in their order, which a real crystal may have lost at 300 K. Another order, even of nearly the same energy, can halve or double a heavy mass.", "In reality an actinide's 5f bands are much changed by spin–orbit coupling and by correlation, which are left out, so the figures for any edge that is made of them are only a rough guide.", "The remaining notes are on the crystal's structure and ground state.", "A partly filled 5f shell has several states in r²SCAN, and a calculation can end in one that is up to 0.1 eV per atom above the lowest, with another gap and another ranking of the magnetic orders.", "The ground state's moments on neptunium are the spins alone, without the orbital moments that spin–orbit coupling brings. The real moments on neptunium, and their order, may be quite different, or they may vanish.", "r²SCAN puts the filled 5f levels of neptunium too high and the empty ones too low, so the real gap may be much wider than r²SCAN's.", "The ground state's two gaps alone don't show whether spin–orbit coupling has inverted the bands.", "With spin–orbit coupling a gap in r²SCAN is usually too narrow, unless the bands are inverted, so it needn't be nearer the real one than the gap without.", "r²SCAN can choose the wrong magnetic order, or give one to a crystal that really has none."], "caution": "Some of these results are doubtful; see the notes after them.", "structure": {"cell": {"a": 12.062, "b": 6.944, "c": 7.096, "beta": 125.63}, "sites": [["Ba", "4i", 0.2528, 0, 0.7563], ["Cr", "2a", 0, 0, 0], ["Np", "2d", 0, 0.5, 0.5], ["S", "4i", 0.2425, 0, 0.2998], ["S", "8j", 0.0323, 0.2412, 0.7929]], "relaxed_in": "r²SCAN", "starting_structure": "a calculated one from the Alexandria database"}, "values": {"electron_mass_mₑ": 1.3, "electron_masses_by_direction_mₑ": {"normal to the bc plane": 0.6, "along c": 2.8, "along b": 2.9}, "electron_density_of_states_mass_mₑ": 1.5, "effective_density_of_conduction_states_at_300_K_per_cm3": 4.7e+19, "distance_to_the_next_conduction_band_of_its_spin_eV": 0.11, "hole_mass_mₑ": 2.0, "hole_masses_by_direction_mₑ": {"along b": 1.1, "at 11° from c": 2.5, "at 11° from the normal to the bc plane": 4.3}, "hole_density_of_states_mass_mₑ": 2.1, "effective_density_of_valence_states_at_300_K_per_cm3": 7.9e+19, "distance_to_the_next_valence_band_of_its_spin_eV": 0.0}, "ground_state": {"method": "r²SCAN", "program": "dft", "energy_above_hull_meV_per_atom": 61, "magnetic_order": "antiferromagnetic"}, "notes_on_the_results": {"notes": ["Spin–orbit coupling, which is left out, takes much of r²SCAN's gap, so the real masses may be far from these, and even several times lighter.", "The gap of these bands, 0.38 eV, is well under HSE06's, 0.86, so their edges may be other states than the real ones, or have other shapes.", "The real crystal may be a metal, without these band edges.", "The magnetic cell is twice as large as the crystal's primitive cell. That folds the bands, so the next band can be the same one, brought from another wavevector."]}, "run_times": {"this_property": ["r²SCAN single point with band energies, 5 runs (20 atoms, 192 k-points, spin-polarised): from 3.9 min (bands at 39 k-points) to 9.8 min (bands at 265 k-points) on 16 vCPUs, summing to 27 min.", "BoltzTraP2, band interpolation and Boltzmann transport (20 atoms, 18 bands, 531 irreducible k-points): 5 s on 4 vCPUs (AMD EPYC).", "Together these used 7.2 vCPU-hours."]}}